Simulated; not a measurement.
{"formula": "KPuF6", "space_group": "P-31c", "property": "effective masses", "method": {"name": "r²SCAN without spin–orbit coupling or phonons, as the bare bands' conductivity masses, averaged over each edge's carriers at 300 K", "program": "The DFT code and BoltzTraP2 26.3.1"}, "notes": ["A carrier's mass is the harmonic mean over directions.", "The distance to the next band is the least at one k-point, among the states within 0.1 eV of the edge.", "A density-of-states mass is that of one band with both spins which would hold as many carriers.", "The moments are held in their order, which a real crystal may have lost at 300 K. Another order, even of nearly the same energy, can halve or double a heavy mass.", "Values are capped at 50 mₑ. A heavier mass is only rough, and the interpolation's noise can make it far too light.", "In reality an actinide's 5f bands are much changed by spin–orbit coupling and by correlation, which are left out, so the figures for any edge that is made of them are only a rough guide.", "The remaining notes are on the crystal's structure and ground state.", "A partly filled 5f shell has several states in r²SCAN, and a calculation can end in one that is up to 0.1 eV per atom above the lowest, with another gap and another ranking of the magnetic orders.", "r²SCAN puts the filled 5f levels of plutonium too high and the empty ones too low, so the real gap may be much wider than r²SCAN's, as it was by 1.5 to 2 eV in our tests of three dioxides.", "r²SCAN can choose the wrong magnetic order, or give one to a crystal that really has none."], "caution": "Some of these results are doubtful; see the notes after them.", "values": {"electron_mass_mₑ": "over 50", "electron_masses_by_direction_mₑ": {"in the ab plane": "over 50", "along c": "over 50"}, "electron_density_of_states_mass_mₑ": 36, "effective_density_of_conduction_states_at_300_K_per_cm3": 5.3e+21, "conduction_bottom_at": "M", "distance_to_the_next_conduction_band_of_its_spin_eV": 0.0, "distance_to_the_conduction_bottom_of_the_other_spin_eV": 0.33, "hole_mass_mₑ": "over 50", "hole_masses_by_direction_mₑ": {"in the ab plane": "over 50", "along c": "over 50"}, "hole_density_of_states_mass_mₑ": 43, "effective_density_of_valence_states_at_300_K_per_cm3": 7e+21, "valence_top_at": "M", "distance_to_the_next_valence_band_of_its_spin_eV": 0.0, "distance_to_the_valence_top_of_the_other_spin_eV": 1.51}, "structure": {"cell": {"a": 5.492, "c": 12.173}, "sites": [["K", "2c", "1/3", "2/3", 0.25], ["Pu", "2b", 0, 0, 0], ["F", "12i", 0.0023, 0.3031, 0.1007]], "relaxed_in": "r²SCAN", "starting_structure": "a calculated one from the Alexandria database"}, "ground_state": {"method": "r²SCAN", "program": "dft", "energy_above_hull_meV_per_atom": 0, "magnetic_order": "ferromagnetic", "kind_of_order_is_decided_in_this_method": false}, "notes_on_the_results": {"notes": ["Electrons, whose edge lies at M: 1800 mₑ in the ab plane and 13000 along c, with a harmonic mean of 2500. Their density-of-states mass, that of one band with both spins which would hold as many carriers as all their valleys do, is 35.6 mₑ. Two bands of one spin meet at the edge, to within 5 meV. The other spin's edge lies about 0.33 eV higher.", "Holes, whose edge lies at M: 220 mₑ in the ab plane and 330 along c, with a harmonic mean of 250. Their density-of-states mass, that of one band with both spins which would hold as many carriers as all their valleys do, is 42.6 mₑ. At the edge's own wavevector, the next band of its spin lies 0.02 eV lower. Among the states within 0.1 eV of the edge, that vertical distance falls to zero. The other spin's edge lies about 1.51 eV lower.", "The gap of these bands, 1.66 eV, is well under HSE06's, 3.84, so their edges may be other states than the real ones, or have other shapes.", "The remaining notes are on the crystal's structure and ground state.", "The ground state's moments on plutonium are the spins alone, without the orbital moments that spin–orbit coupling brings. The real moments on plutonium, and their order, may be quite different, or they may vanish.", "The magnetic order is undecided, since the lowest states are too close to rank with confidence."], "on_the_method": {"known_error": "We have no test on magnets or on bands as narrow as its electrons' and holes', whose masses depend strongly on the functional, and whose real carriers often hop as small polarons."}}, "run_times": {"this_property": ["r²SCAN single point with band energies, 5 runs (16 atoms, 150 k-points, spin-polarised): from 69 s (bands at 1 k-point) to 4.1 min (bands at 28 k-points) on 16 vCPUs, summing to 12 min.", "BoltzTraP2, band interpolation and Boltzmann transport (16 atoms, 10 bands, 35 irreducible k-points): 9 s on 4 vCPUs (AMD EPYC).", "Together these used 3.3 vCPU-hours."]}}